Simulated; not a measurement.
{"formula": "LaRu4Sb12", "space_group": "Im-3", "property": "dilute substitutional solute", "of": {"solute": "Si"}, "method": {"name": "r²SCAN supercell, relaxed in a fixed cell and corrected for its strain", "program": "dft", "known_error": "In pure non-magnetic metals, plain r²SCAN missed 22 measured heats of solution by 0.13 eV on average and up to 0.5, 32 changes of volume by 0.6 Å³ and up to 3.8, with transition metals' the worst, and 18 bindings with a vacancy by 0.07 eV and up to 0.2, and all three heats at saturation were 0.3 to 0.7 eV too high; no compound was checked."}, "notes": ["One atom of Si took the place of one of Sb or La or Ru in a supercell of 51 atoms that repeats every 9.3 Å, and the atoms were relaxed in the fixed cell. Each of three unlike sites was calculated.", "The values leave out spin–orbit coupling."], "caution": "Some of these results are doubtful; see the notes after them.", "values": {"heat_of_solution_from_its_element_eV": null, "heat_of_solution_at_saturation_eV": null, "change_of_volume_Å3_per_solute_atom": null}, "structure": {"cell": {"a": 9.337}, "sites": [["La", "2a", 0, 0, 0], ["Ru", "8c", 0.25, 0.25, 0.25], ["Sb", "24g", 0, 0.1582, 0.3413]], "relaxed_in": "r²SCAN", "starting_structure": "a calculated one from the Materials Project"}, "ground_state": {"method": "r²SCAN", "program": "dft", "energy_above_hull_meV_per_atom": 0, "magnetic_order": "none"}, "notes_on_the_results": {"notes": ["With the Si on Ru, a check fails. It seems to shift the Fermi level of so small a supercell, which can make its energy far too high. So the numbers below are only as calculated, and none counts as a value.", "Its heat of solution on Sb is 0.76 eV, counted from Si (space group Fd-3m). That is for the growth of the host that favours the solute most, with a chemical potential, counted from the element at 0 K, of −0.18 eV for Sb, in equilibrium with solid RuSb₂ from the Materials Project and solid LaSb from the Materials Project. The heat would be 0.90 eV on La and 0.93 eV on Ru, in the growth that favours each. So those differences needn't be site preferences. The Si prefers the site of Sb to that of Ru by 0.66 eV where the host is grown poorest in Sb, the site of La to that of Sb by 0.04 eV where it is poorest in La, and the site of Ru to that of Sb by 0.01 eV where it is poorest in Ru. At saturation the heat on Ru is 1.31 eV, with chemical potentials, counted from the elements at 0 K, of −0.39 eV for Si and −0.98 eV for Ru, in equilibrium with elemental Sb, solid La₂Sb₅ (structure by analogy) and solid Ru₂Si₃ from the Materials Project. That heat depends on how stable solid La₂Sb₅ really is, for which only a predicted structure was used. The higher the heat at saturation, the less dissolves.", "With the Si on Sb, relaxing moves the nearest atoms: 2 Ru by 0.14 Å inwards; 2 Sb by between 0.22 Å inwards and 0.22 Å outwards. The Si ends 0.43 Å off the site, and as nearest neighbours has 2 Ru at 2.36 Å, 6 Sb at 2.88 to 3.60 Å and 1 La at 3.58 Å. By the cell's stress and the host's bulk modulus, each atom of Si would shrink the crystal by 4.6 Å³, or 19% of a mean atom's volume. This state has no moments, and no run started with one on the solute.", "On La the Si would change the volume by +5.4 Å³, ends 1.73 Å off the site, and has 4 Sb at 2.52 to 2.85 Å and 2 Ru at 2.66 Å.", "No site between the atoms was calculated. Each cell was relaxed again after the Si had been pushed 0.3 Å off its place, so that no symmetry could hold it. That lowered the cell's energy by 1.85 eV for the lone Si on La, and the results above are for that form. A lower form may still have been missed. Zero-point motion and the entropy of vibrations are left out.", "The remaining notes are on the crystal's structure and ground state.", "The ground state's Fermi level lies about 0.7 eV below a gap of about 0.4 eV, with 1 hole between them for every 17 atoms."]}, "run_times": {"this_property": ["Choice of a supercell: 2 s on 16 vCPUs (Intel Xeon).", "r²SCAN single point, 11 runs: from 22 s (17 atoms, 432 k-points) to 3.8 min (51 atoms, 144 k-points) on 16 vCPUs (AMD EPYC), summing to 15 min.", "r²SCAN relaxation in a fixed cell, 10 runs (51 atoms, 15 k-points): from 21 s (8 steps) to 2.5 min (14 steps) on 16 vCPUs (AMD EPYC), summing to 11 min.", "Together these used 6.8 vCPU-hours.", "Its runs, timed or not, include those on the perfect crystal, but not any shared ones behind its elements' energies and its competing phases."]}}